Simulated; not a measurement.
{"what": "the Al 2p, O 1s and Mo 3d XPS lines at a defect", "defect": "Al in place of Mo", "place": "1.0 Å from the electrode's outer plane at interface 1", "stack": "amorphous Al₂O₃ between Mo(110) electrodes with 6.2 more O per nm²", "series": ["XPS lines: The electrode's outermost Mo site at interface 1, in a stack of amorphous Al₂O₃ between Mo(110) electrodes with 6.2 more O per nm², by what takes it"], "model": "The clean cell has 259 atoms and an area of 112 Å², with sides of 10.3 and 10.9 Å. It repeats the electrode and the oxide with no vacuum, so it's a shorted capacitor with two interfaces, whose outer planes of metal are 19.3 Å apart. The electrode is 5 atomic planes of bcc Mo(110). It has r²SCAN's lattice. The oxide has 7 O atoms beyond its formula for each interface. So thin a glass lies partly in layers along the electrodes. The learned potential PET-MAD melted the oxide and cooled it over 19 ps to its bulk's density, with springs that kept the electrode whole and the layers from mixing. r²SCAN took one of 3 such stacks, in which less space charge was frozen than in the lowest, tried 14 local disturbances on it (none of the last round lowered it by over 0.06 eV), and relaxed its atoms and period. It is one model, and a real interface has many structures. A barrier comes from a straight line through the oxide's inner potentials, extended towards the metal, though in a glass they can bend. ", "method": "XPS binding energies by ΔSCF in VASP 6.6.1, with plane waves to 420 eV and PAW potentials, in the meta-GGA r²SCAN, the meta-GGA LAK and the GGA PBEsol, each self-consistent. A binding energy is the total energy with one core electron taken from one atom, less the ground state's, with the atoms held. The valence electrons relax about the hole. The hole is spherical and has no spin, and the other core electrons are frozen, so there are no multiplets, spin–orbit splittings, satellites or widths. The structures were relaxed beforehand in our DFT code's r²SCAN. The runs have the one k-point (¼, ¼, 0), 0.2 eV of Gaussian smearing and no spin. The electron goes to the Fermi level, so the cell stays neutral. The hole's periodic images are removed by this study's own model of a Gaussian charge between grounded plates, with the oxide's calculated optical permittivity. The metal's electrons screen the hole, partly on its own atom, whose gain is counted in the bands within about 1 eV of the Fermi level. Holes are made only in the metal and within about 5.5 Å of it, since in so small a cell a further one and its images can pull the oxide's conduction band down to the Fermi level. The defect has the lowest form that a search found near its site, from starts that were built by rule or proposed by learned potentials. It's named as it was built, and its bonds show what it became. Only a few of the added and near atoms have a hole. Most near ones were picked for a bond to an added atom or for the largest change of their potential in our DFT code, so they aren't typical. The Fermi level sets its charge. Its own images are removed by that model too, with the static permittivity and a charge that is fitted to the far atoms' levels. The PAW files are Al_GW, Mo_sv and O. Where mixing didn't settle, a run went on by direct minimisation, and any error from FEXCP is that first try's.", "known_errors": "Against measurements, this study's HSE06 values (r²SCAN's at metals) were off on average by 0.32 eV (28.4%) in 55 shifts of atoms at interfaces or defects (with the right sign in 50 of the 51 of 0.3 eV or more), 0.33 eV (12.1%) in 16 shifts between layers (with the right sign in 16 of the 16 of 0.3 eV or more) and 0.42 eV (42% of a typical shift of 1 eV) in 38 lines counted from another element's or from a metal's Fermi level. Our marks are 25% with nine right signs in ten for each of the first two groups, and 0.5 eV for the third. By those, the first misses. Without GeO₂'s values, whose miss led us to change Ge's PAW file, the first group was 0.29 eV (26.6%) off, and the first misses. 49 more measured values have no calculated one. A measured peak's assignment to a bonding is itself often inferred, and some were measured on another shell, as Ga's and Ge's 3d. Of the shifts in the first two groups, O's 12 were 0.50 eV (32.1%) off. As a test of the frozen core, HSE06's shifts between gas molecules were set against all-electron ΔSCF in PySCF: Al 2p was, on average over 2 shifts, 0.15 eV (12%) off; O 1s was, on average over 15 shifts, 0.02 eV (1%) off; Mo 3d was, in one shift, 0.33 eV (7%) too large. The oxide's binding energies include this model's interface dipole, and are probably too high: against 18 measurements, such stacks' barriers for electrons in our DFT code's HSE06 were 0.8 eV off on average (25%) with oxidised interfaces and 1.3 eV (42%) with stoichiometric ones, mostly too low. In r²SCAN, in two stacks on Ru, a 4 × 4 mesh of k-points lowered the metal's line by 0.12 to 0.13 eV, which can be most of a metal atom's shift, and six of the oxide's by up to 0.06 eV (6% of a shift of 1 eV). In four stacks, twice the area moved eight of the oxide's lines by −0.07 to +0.12 eV. It raised most those whose hole draws part of an electron into the oxide, as happens where the barrier is low. ", "conventions": "A shift is positive where the binding energy is higher, and counts from a layer's mean line in the clean stack: Al 2p and O 1s from that of the amorphous Al₂O₃ and Mo 3d from that of the electrode. A mean line is that of the layer's regular inner atoms, with their mean initial state and the mean screening of up to three of them. In the oxide they are those 3 to 5.5 Å from the metal, which screens them more than it would a thick film, and so unevenly that this zero is uncertain by a few tenths of an eV. A shift's initial-state part is that of the core's Kohn–Sham level in the ground state, and its final-state part is the rest, which comes from how the hole is screened. Each binding energy is calculated as a difference from the same line in a gas, and put on an absolute scale by the measured Al 2p at 79.33 eV in Al(C₅H₇O₂)₃ (as given in Schaaf, Lawrence Berkeley Laboratory preprint LBL-4176, 1975, on an old scale that is probably about 0.2 eV low), O 1s at 539.9 eV in H₂O (as given in Huang, J. Chem. Theory Comput., 20, 7990, 2024) and Mo 3d₅/₂ at 233.9 eV in Mo(C₅H₅)₂H₂ (as given in Wiebelhaus, Inorg. Chem.). A shift uses no measured value. Bader charges are our DFT code's, in r²SCAN, without the hole. Atoms keep their numbers in the clean stack. A depth counts from the plane that divides two layers, which an interface's own atoms can lie on either side of. Added atoms follow the last. A change is an atom's binding energy with the defect, less its own in the clean stack. Places in Å count from the defect's centre, with z across the layers.", "mean_lines_of_the_clean_stack": [{"line": "Mo 3d", "layer": "electrode", "inner_atoms": 16, "of_which_a_hole_counts_in_the_mean": 1, "shift_eV": "the zero", "Mo 3d₅/₂ binding energy from the Fermi level, eV": {"r²SCAN": 228.07, "LAK": 228.12, "PBEsol": 228.13}, "standard_deviation_of_their_initial_state_shifts_in_PBEsol_eV": 0.01}, {"line": "Al 2p", "layer": "amorphous Al₂O₃", "inner_atoms": 22, "of_which_a_hole_counts_in_the_mean": 3, "shift_eV": "the zero", "Al 2p binding energy from the Fermi level, eV": {"r²SCAN": 75.41, "LAK": 75.43, "PBEsol": 75.36}, "standard_deviation_of_their_initial_state_shifts_in_PBEsol_eV": 0.25, "part of the line that is screening by the other layers, in the continuum model, eV": -0.49}, {"line": "O 1s", "layer": "amorphous Al₂O₃", "inner_atoms": 34, "of_which_a_hole_counts_in_the_mean": 3, "shift_eV": "the zero", "O 1s binding energy from the Fermi level, eV": {"r²SCAN": 531.95, "LAK": 531.96, "PBEsol": 531.96}, "standard_deviation_of_their_initial_state_shifts_in_PBEsol_eV": 0.45, "part of the line that is screening by the other layers, in the continuum model, eV": -0.55}], "the_same_atoms_in_the_clean_stack": [{"atom": "O163", "place": "2.6 Å into the amorphous Al₂O₃ from the electrode's outer plane at interface 1", "bonds_angstrom": {"Al197": 1.726, "Al201": 1.779, "Mo72": 2.377}, "bond_angles_degrees": [101, 118, 135], "bader_charge": -1.63, "O 1s shift, eV": {"r²SCAN": -1.01, "LAK": -1.03, "PBEsol": -0.93}, "parts_of_PBEsol's_shift_eV": {"initial_state": -0.29, "final_state": -0.64}, "O 1s binding energy from the Fermi level, eV": {"r²SCAN": 530.94, "LAK": 530.93, "PBEsol": 531.03}, "its_gain_of_electrons_with_the_hole_in_r²SCAN": -0.01}, {"atom": "Mo68", "place": "in the electrode's outer plane at interface 1", "bonds_angstrom": {"O215": 2.125, "Mo72": 2.503, "Mo75": 2.594, "Mo65": 2.68, "Mo56": 2.725, "Mo51": 2.765, "Mo69": 2.783, "Mo55": 3.025, "Mo73": 3.121, "Mo71": 3.226}, "bader_charge": 0.31, "Mo 3d shift, eV": {"r²SCAN": 0.0, "LAK": 0.0, "PBEsol": -0.01}, "parts_of_PBEsol's_shift_eV": {"initial_state": 0.06, "final_state": -0.07}, "Mo 3d₅/₂ binding energy from the Fermi level, eV": {"r²SCAN": 228.07, "LAK": 228.11, "PBEsol": 228.12}}], "with_the_defect": [{"place": "1.0 Å outside the electrode's outer plane at interface 1", "new_bonds_angstrom": {"Mo68–Al260": 2.75, "O163–Al260": 1.9, "O165–Al260": 1.84, "O216–Al260": 1.87}, "broken_bonds_angstrom": {"Mo80–O165": 3.09}, "atoms_with_a_hole": [{"atom": "Al260", "which": "added", "place": "1.0 Å outside the electrode's outer plane at interface 1", "bonds_angstrom": {"O165": 1.843, "O216": 1.874, "O163": 1.902, "Mo68": 2.747}, "bader_charge": 1.93, "Al 2p shift, eV": {"r²SCAN": -1.54, "LAK": -1.59, "PBEsol": -1.36}, "parts_of_PBEsol's_shift_eV": {"initial_state": -0.1, "final_state": -1.26}, "Al 2p binding energy from the Fermi level, eV": {"r²SCAN": 73.87, "LAK": 73.84, "PBEsol": 74.0}}, {"atom": "O163", "which": "bonded to the added Al", "place": "2.8 Å into the amorphous Al₂O₃ from the electrode's outer plane at interface 1", "bonds_angstrom": {"Al197": 1.73, "Al201": 1.817, "Al260": 1.902}, "bond_angles_degrees": [97, 119, 136], "bader_charge": -1.73, "O 1s shift, eV": {"r²SCAN": -0.37, "LAK": -0.42, "PBEsol": -0.34}, "parts_of_PBEsol's_shift_eV": {"initial_state": -0.06, "final_state": -0.28}, "O 1s binding energy from the Fermi level, eV": {"r²SCAN": 531.58, "LAK": 531.54, "PBEsol": 531.62}, "its_gain_of_electrons_with_the_hole_in_r²SCAN": -0.01, "change_eV": {"r²SCAN": 0.64, "LAK": 0.62, "PBEsol": 0.59}, "parts_of_PBEsol's_change_eV": {"initial_state": 0.23, "final_state": 0.36}}, {"atom": "Mo68", "which": "bonded to the added Al", "place": "in the electrode's outer plane at interface 1", "bonds_angstrom": {"O215": 2.209, "Mo75": 2.587, "Mo65": 2.653, "Mo56": 2.675, "Mo69": 2.718, "Mo51": 2.735, "Al260": 2.747, "Mo55": 2.981, "Mo73": 3.137, "Mo71": 3.188, "Mo52": 3.249}, "bader_charge": 0.07, "Mo 3d shift, eV": {"r²SCAN": -0.26, "LAK": -0.28, "PBEsol": -0.25}, "parts_of_PBEsol's_shift_eV": {"initial_state": -0.16, "final_state": -0.09}, "Mo 3d₅/₂ binding energy from the Fermi level, eV": {"r²SCAN": 227.81, "LAK": 227.84, "PBEsol": 227.88}, "change_eV": {"r²SCAN": -0.27, "LAK": -0.28, "PBEsol": -0.24}, "parts_of_PBEsol's_change_eV": {"initial_state": -0.21, "final_state": -0.03}}], "near_atoms_angstrom": {"Al260": [0.0, 0.0, 0.0], "O165": [1.11, -1.43, 0.36], "O216": [-1.69, -0.67, 0.45], "O163": [0.48, 0.43, 1.79], "Mo68": [-0.08, 2.54, -1.03], "Al201": [1.43, -1.08, 2.12], "Mo73": [-2.54, 0.6, -1.04], "Al197": [0.59, 2.1, 2.24], "Mo76": [0.3, -3.06, -0.93], "Mo79": [2.97, -0.74, -1.0], "Mo77": [-2.17, -2.21, -0.94], "O215": [-0.2, 3.14, 1.09], "Mo60": [-1.05, -1.11, -3.08], "Mo75": [2.48, 2.18, -1.03], "Mo55": [1.31, 0.96, -3.14], "Al131": [-3.03, -0.67, 1.74], "O248": [-1.21, -3.43, 0.64]}, "PBEsol's initial-state changes of the near atoms' lines, with no hole, eV": {"O165 1s": -0.36, "O216 1s": -0.1, "O163 1s": 0.23, "Mo68 3d": -0.21, "Al201 2p": 0.15, "Mo73 3d": -0.13, "Al197 2p": -0.04, "Mo76 3d": 0.02, "Mo79 3d": 0.0, "Mo77 3d": -0.07, "O215 1s": -0.18, "Mo60 3d": -0.08, "Mo75 3d": -0.04, "Mo55 3d": -0.09, "Al131 2p": -0.01, "O248 1s": -0.02}}], "agreement_of_the_functionals_on_the_changes": {"margin": 0.1, "all methods": {"on_each_atom's_sign": {"agree": 2, "disagree": 0}, "on_each_pair's_order": {"agree": 1, "disagree": 0}}, "LAK against r²SCAN": {"on_each_atom's_sign": {"agree": 2, "disagree": 0}, "on_each_pair's_order": {"agree": 1, "disagree": 0}, "mean_difference": -0.015, "mean_absolute_difference_as_percent_of_the_mean_size": 3.3, "mean_absolute_difference_in_changes_between_atoms_as_percent_of_their_mean_size": 1.1}, "PBEsol against r²SCAN": {"on_each_atom's_sign": {"agree": 2, "disagree": 0}, "on_each_pair's_order": {"agree": 1, "disagree": 0}, "mean_difference": -0.01, "mean_absolute_difference_as_percent_of_the_mean_size": 8.8, "mean_absolute_difference_in_changes_between_atoms_as_percent_of_their_mean_size": 8.8}}, "median minutes for one hole on 32 CPUs, with each functional starting from the last one's orbitals": {"PBEsol": 9.4, "r²SCAN": 5.8, "LAK": 5.5}, "run_times": ["single points of the ground state in VASP, in PBEsol, then r²SCAN, then LAK, 2 runs (259 atoms): 910 to 1,707 s each on 32 vCPUs (AMD EPYC).", "single points with a core hole in VASP, in PBEsol, then r²SCAN, then LAK, 12 runs (259 atoms): 754 to 1,932 s each on 32 vCPUs (AMD EPYC, Intel Xeon)."]}